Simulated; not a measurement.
{"formula": "Mn2RhGa", "space_group": "F-43m", "property": "Bader charges", "method": {"name": "r²SCAN, with Bader's analysis of the density", "program": "our DFT code", "known_error": "In our tests on over 100 crystals, our DFT code's and VASP's mean charges of an element differed by 0.01 e in the median, and by about 0.3 e at most, in perchlorates, where our DFT code's match a calculation with all the electrons."}, "notes": ["Sites are numbered by element in the order of the structure's list, and are given only where an element's atoms differ by 0.05 e or more.", "A Bader charge is not an oxidation state: in a salt it's usually smaller, and in an alloy it also counts how the atoms share the space.", "Our own script averages the atoms' charges, and gives any maximum of the density on a bond between two like atoms of a non-metal or metalloid to those atoms.", "Electrons between the atoms, as in an electride, count as an atom's unless the density has a maximum there.", "The remaining notes are on the crystal's structure and ground state.", "r²SCAN can give a metal moments that are too large, or that the real one lacks, and can choose the wrong order.", "r²SCAN's large moments on Mn made several metals' volumes over 5% too large in our tests."], "structure": {"cell": {"a": 6.059}, "sites": [["Mn", "4a", 0, 0, 0], ["Mn", "4c", 0.25, 0.25, 0.25], ["Rh", "4b", 0.5, 0.5, 0.5], ["Ga", "4d", 0.75, 0.75, 0.75]], "relaxed_in": "r²SCAN", "starting_structure": "a calculated one from the Alexandria database"}, "values": {"mean_charges_e": {"Mn": 0.51, "Rh": -1.08, "Ga": 0.06}, "charges_of_unlike_sites_e": {"Mn1": 0.44, "Mn2": 0.59}, "mean_basin_volumes_Å3": {"Mn": 11.8, "Rh": 18.5, "Ga": 13.5}}, "ground_state": {"method": "r²SCAN", "program": "our DFT code", "energy_above_hull_meV_per_atom": 4, "magnetic_order": "ferrimagnetic"}, "run_times": {"this_property": ["Our DFT code, r²SCAN single point with Bader charges (4 atoms, 16×16×16 k-mesh, spin-polarised): 57 s on 4 vCPUs (AMD EPYC)."]}}